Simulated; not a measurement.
{"material": "amorphous Al₂Hf₂O₇ on monolayer MoTe₂", "family": "amorphous insulators on monolayer channels", "design": {"channel": "MoTe2", "host": "Al", "guest": "Hf", "share": 0.5, "nitrogen": 0}, "what": "one periodic stack of amorphous Al₂Hf₂O₇ and monolayer MoTe₂, with two interfaces", "formula": "Al28Hf28Mo12H8O102Te24", "method": "A stack is periodic, with one perfect trigonal prismatic sheet of 12 formula units between the two faces of a film of the insulator. The film was melted and quenched alone by the learned potential PET-MAD, with every mass set to 25 u, and four hydrogens on each face, which extra anions balance (two H₂O in an oxide). Restraints kept it within 21 Å, the anions apart, and each hydrogen on an anion near its face. That potential, with D3's dispersion, laid the sheet on the film and set the stack's height. Then r²SCAN+rVV10 relaxed its atoms for up to about eight steps at Γ, and r²SCAN at one other k-point lined up the sheet and the film's middle by the potentials at their atoms. The insulator's edges are medians over 6 cells of the glass alone, which PET-MAD quenched and r²SCAN relaxed. They are from PBE0 with 1/ε∞ of exact exchange, in one snapshot of PET-MAD's zero-point and 300 K vibrations. The sheet is cut from the 2H crystal, as r²SCAN+rVV10 relaxes that. Its edges are the free sheet's in HSE06, each moved as spin–orbit coupling moves r²SCAN's. The code is our DFT code, but for the crystal, the spin–orbit shifts and the glass's ε∞, which are VASP's.", "check_against_measurements": {"summary": "This method failed its check, against 20 barriers for holes by photoemission on MoS₂ and WS₂ of one or more layers. A change of insulator was 1.31 eV off (root mean square), where 0.5 was allowed and predicting no change gives 1.28. The values were 1.0 eV off, and the worst, one each of TiO₂ and ZnO, 2.5 eV. Three changes of channel on silica were 0.95 eV off, against 0.57. Six conduction edges by internal photoemission were from 0.4 eV too low to 1.4 eV too high. These figures are from before hydrogen was tethered to the anions in the melt. The channel's gap, which the barrier for electrons subtracts, is unchecked, as are the density, the permittivity and the bonds.", "properties": {}}, "caveats": ["The barriers rest on the dipoles of the film's faces, which the potential and the assumed amount of hydrogen set, and the standard errors leave that out. The potential feels no long-range field, and nothing keeps a film unpolarised. So a stack's barriers are for the film's middle, between faces whose own can differ by 2 eV. An insulator that is grown on a sheet may meet it quite differently, and its screening of the sheet's gap isn't included.", "A stack has a gap if r²SCAN gives it over 0.3 eV at its one k-point. The others are averaged in, and the mean is unsound if they are the majority.", "By our own rule, a cell is partly crystallised if its cations' strongest Bragg peak is over half a perfect crystal's. Glassy ones have 0.15 to 0.4 of it, and some lie between.", "The hybrid's gaps of these glasses can miss those of real films by about 2 eV either way. Silica's is 9.9 eV against a measured 8.9 (Afanas'ev and Stesmans, 2000).", "The quick quench leaves defects in some films, such as molecules of water, or silicon with under four anions."], "this_stack": {"electron_barrier_ev": 1.855, "hole_barrier_ev": 3.414, "r2scan_gap_at_one_k_point_ev": 1.527}, "mean_of_all_stacks": {"electron_barrier_ev": 1.76, "hole_barrier_ev": 3.509, "percent_with_a_gap": 100.0}, "partly_crystallised": false, "strongest_bragg_peak_of_the_cations": 0.267, "closest_pair_across_without_hydrogen": {"atoms": "Te–O", "angstrom": 3.13}, "hydrogens_on_no_anion": 0, "oxygens_with_two_or_more_hydrogens": 1, "quench_ps": 14.4, "structure_from_learned_potential": {"lattice_angstrom": [[12.271, 0.0, 0.0], [-6.135, 10.627, 0.0], [0.0, 0.0, 25.242]], "sites_fractional": [["Mo", 0.1605, 0.6712, 0.0768], ["Te", 0.8244, 0.3357, 0.0081], ["Te", 0.8277, 0.339, 0.1489], ["Mo", 0.3268, 0.0043, 0.0778], ["Te", 0.9932, 0.6705, 0.0056], ["Te", 0.9946, 0.6739, 0.1477], ["Mo", 0.1607, 0.1713, 0.078], ["Te", 0.8265, 0.8385, 0.0056], ["Te", 0.8273, 0.8403, 0.1475], ["Mo", 0.3261, 0.505, 0.0775], ["Te", 0.9948, 0.1724, 0.0066], ["Te", 0.9932, 0.1722, 0.1481], ["Mo", 0.494, 0.8383, 0.0772], ["Te", 0.1596, 0.5035, 0.0056], ["Te", 0.1599, 0.5055, 0.149], ["Mo", 0.4933, 0.338, 0.0784], ["Te", 0.1614, 0.0056, 0.0063], ["Te", 0.1593, 0.004, 0.1489], ["Mo", 0.66, 0.673, 0.0769], ["Te", 0.3269, 0.3371, 0.0072], ["Te", 0.3261, 0.3389, 0.1491], ["Mo", 0.8268, 0.0056, 0.0768], ["Te", 0.4922, 0.6709, 0.0059], ["Te", 0.4935, 0.6721, 0.1486], ["Mo", 0.6589, 0.1704, 0.0787], ["Te", 0.3271, 0.8382, 0.0059], ["Te", 0.3277, 0.837, 0.148], ["Mo", 0.8272, 0.5054, 0.0774], ["Te", 0.4934, 0.1713, 0.0071], ["Te", 0.4921, 0.1704, 0.1497], ["Mo", 0.9937, 0.8389, 0.0765], ["Te", 0.6592, 0.5041, 0.0066], ["Te", 0.6619, 0.5075, 0.1479], ["Mo", 0.9939, 0.3391, 0.0778], ["Te", 0.6599, 0.0051, 0.0062], ["Te", 0.6608, 0.0038, 0.1492], ["O", 0.2198, 0.7501, 0.7709], ["Hf", 0.9168, 0.3097, 0.4908], ["O", 0.0961, 0.9625, 0.306], ["O", 0.0428, 0.6656, 0.5479], ["O", 0.493, 0.7458, 0.4063], ["O", 0.4301, 0.8886, 0.4657], ["Al", 0.5407, 0.2661, 0.5499], ["O", 0.8487, 0.7935, 0.3861], ["O", 0.9305, 0.7766, 0.5701], ["Hf", 0.3398, 0.9568, 0.774], ["Al", 0.2792, 0.7323, 0.8348], ["O", 0.0164, 0.5038, 0.78], ["Al", 0.2363, 0.1167, 0.7435], ["O", 0.7315, 0.0212, 0.7301], ["Al", 0.2189, 0.5003, 0.5576], ["O", 0.3309, 0.2408, 0.3174], ["Hf", 0.1777, 0.3472, 0.6829], ["O", 0.0244, 0.3139, 0.7306], ["Hf", 0.0301, 0.7464, 0.2894], ["Hf", 0.7505, 0.2081, 0.3684], ["O", 0.3532, 0.645, 0.8172], ["O", 0.0614, 0.4173, 0.538], ["O", 0.3678, 0.8944, 0.8446], ["O", 0.3232, 0.8156, 0.3619], ["O", 0.632, 0.5484, 0.6636], ["Hf", 0.3801, 0.275, 0.6354], ["Hf", 0.5891, 0.2477, 0.7481], ["Al", 0.259, 0.0946, 0.4518], ["O", 0.5917, 0.6658, 0.735], ["O", 0.1959, 0.7993, 0.2646], ["O", 0.3373, 0.6778, 0.2856], ["Hf", 0.731, 0.0817, 0.8052], ["Al", 0.8791, 0.6649, 0.3991], ["Al", 0.7003, 0.4563, 0.6456], ["O", 0.2344, 0.5481, 0.7154], ["O", 0.8193, 0.1698, 0.4351], ["O", 0.2735, 0.0419, 0.389], ["Al", 0.2583, 0.0766, 0.3227], ["O", 0.3775, 0.9614, 0.6967], ["O", 0.5715, 0.4994, 0.2737], ["O", 0.9601, 0.0238, 0.3997], ["O", 0.5116, 0.3145, 0.6919], ["O", 0.7742, 0.5575, 0.3407], ["O", 0.647, 0.3289, 0.6021], ["O", 0.7002, 0.0348, 0.6315], ["O", 0.6687, 0.3584, 0.2638], ["O", 0.3882, 0.0737, 0.4714], ["O", 0.1682, 0.2154, 0.7526], ["Hf", 0.4443, 0.9941, 0.5295], ["Al", 0.9343, 0.892, 0.4452], ["Al", 0.9949, 0.3188, 0.5995], ["O", 0.1584, 0.4368, 0.621], ["O", 0.6005, 0.0445, 0.8717], ["O", 0.9876, 0.3336, 0.2516], ["Al", 0.6434, 0.3996, 0.429], ["O", 0.8562, 0.217, 0.5571], ["O", 0.7691, 0.5513, 0.4438], ["Hf", 0.0931, 0.8604, 0.5303], ["O", 0.8811, 0.3309, 0.6422], ["O", 0.1206, 0.5318, 0.3397], ["O", 0.6073, 0.1579, 0.537], ["Hf", 0.0381, 0.4583, 0.8517], ["Hf", 0.4466, 0.4228, 0.4913], ["O", 0.8619, 0.378, 0.3352], ["O", 0.8574, 0.4283, 0.4942], ["O", 0.5083, 0.4156, 0.4107], ["O", 0.3775, 0.1387, 0.775], ["Hf", 0.5281, 0.4663, 0.7368], ["O", 0.9341, 0.2127, 0.3478], ["O", 0.769, 0.8389, 0.4726], ["O", 0.2761, 0.1077, 0.6762], ["Al", 0.9054, 0.1855, 0.2798], ["O", 0.1013, 0.9837, 0.4721], ["Hf", 0.2857, 0.6144, 0.3663], ["O", 0.5797, 0.0336, 0.3682], ["O", 0.3256, 0.6612, 0.5558], ["O", 0.1508, 0.3824, 0.832], ["Al", 0.0045, 0.4491, 0.2954], ["O", 0.6201, 0.1683, 0.6779], ["Hf", 0.7126, 0.2016, 0.6069], ["O", 0.1468, 0.9515, 0.7563], ["O", 0.5904, 0.391, 0.7873], ["O", 0.2055, 0.2383, 0.626], ["Hf", 0.4143, 0.6498, 0.7388], ["O", 0.3294, 0.4794, 0.3557], ["O", 0.9997, 0.2017, 0.6411], ["O", 0.8222, 0.5489, 0.5989], ["O", 0.4814, 0.6967, 0.6473], ["Hf", 0.4151, 0.7143, 0.4787], ["O", 0.4846, 0.8283, 0.7374], ["O", 0.4532, 0.361, 0.5649], ["O", 0.2857, 0.2478, 0.4656], ["O", 0.0656, 0.1701, 0.5355], ["O", 0.7129, 0.9144, 0.8215], ["Hf", 0.8913, 0.3831, 0.7206], ["Al", 0.626, 0.975, 0.3099], ["O", 0.5791, 0.3597, 0.4929], ["Hf", 0.9227, 0.9409, 0.3195], ["O", 0.4996, 0.9099, 0.2689], ["O", 0.6032, 0.6375, 0.3491], ["Al", 0.8563, 0.8181, 0.6202], ["Hf", 0.6651, 0.7813, 0.3964], ["O", 0.9524, 0.7528, 0.4675], ["O", 0.7173, 0.9072, 0.3383], ["Hf", 0.4388, 0.4179, 0.3395], ["O", 0.7628, 0.2646, 0.7738], ["Hf", 0.5559, 0.9827, 0.6911], ["Al", 0.08, 0.1036, 0.5928], ["O", 0.7001, 0.7235, 0.5864], ["O", 0.4523, 0.9172, 0.6081], ["O", 0.0169, 0.5674, 0.6865], ["Al", 0.7088, 0.6333, 0.3046], ["O", 0.9143, 0.1771, 0.8203], ["O", 0.3715, 0.0245, 0.3064], ["O", 0.7491, 0.8336, 0.672], ["Al", 0.9559, 0.1639, 0.4075], ["O", 0.0191, 0.7166, 0.3633], ["Al", 0.319, 0.4893, 0.8362], ["O", 0.2854, 0.4273, 0.5177], ["O", 0.8611, 0.7795, 0.7776], ["Al", 0.4527, 0.7735, 0.5952], ["O", 0.9443, 0.7856, 0.6725], ["O", 0.5334, 0.6198, 0.4907], ["Hf", 0.4071, 0.979, 0.3981], ["Hf", 0.8542, 0.04, 0.6677], ["O", 0.9246, 0.9799, 0.6091], ["O", 0.2649, 0.8951, 0.5485], ["O", 0.6532, 0.2842, 0.3949], ["O", 0.4122, 0.1351, 0.5854], ["Hf", 0.999, 0.6761, 0.6313], ["O", 0.2575, 0.6038, 0.4454], ["Al", 0.9867, 0.8725, 0.7354], ["O", 0.925, 0.0562, 0.2679], ["Hf", 0.8683, 0.5859, 0.5195], ["Hf", 0.7494, 0.8412, 0.7601], ["O", 0.8801, 0.3942, 0.8889], ["Hf", 0.2877, 0.9746, 0.6299], ["O", 0.3984, 0.4807, 0.7807], ["Al", 0.6193, 0.6851, 0.6523], ["O", 0.3699, 0.475, 0.8976], ["Al", 0.3423, 0.8313, 0.2894], ["O", 0.1725, 0.7968, 0.6432], ["O", 0.948, 0.5565, 0.2694], ["O", 0.3697, 0.4125, 0.6827], ["O", 0.7394, 0.1292, 0.2909], ["O", 0.7539, 0.4208, 0.7043], ["Al", 0.8002, 0.4567, 0.3016], ["Al", 0.0581, 0.2482, 0.7872], ["Al", 0.1664, 0.2777, 0.492], ["O", 0.9332, 0.9875, 0.7279], ["O", 0.8517, 0.7662, 0.2809], ["O", 0.1459, 0.0001, 0.5858], ["O", 0.1577, 0.6235, 0.8755], ["Al", 0.6588, 0.7584, 0.5254], ["O", 0.544, 0.0604, 0.7707], ["O", 0.0609, 0.287, 0.4477], ["O", 0.5594, 0.8217, 0.5397], ["Al", 0.1376, 0.612, 0.7339], ["H", 0.6718, 0.2925, 0.2445], ["H", 0.5879, 0.4367, 0.2566], ["H", 0.4427, 0.0741, 0.2837], ["H", 0.414, 0.695, 0.2682], ["H", 0.5069, 0.9834, 0.8622], ["H", 0.4554, 0.4935, 0.9004], ["H", 0.6169, 0.0136, 0.9044], ["H", 0.7915, 0.359, 0.884]]}, "structure_after_r2scan": {"lattice_angstrom": [[12.271, 0.0, 0.0], [-6.135, 10.627, 0.0], [0.0, 0.0, 25.242]], "sites_fractional": [["Mo", 0.1733, 0.6902, 0.0785], ["Te", 0.8391, 0.3577, 0.0101], ["Te", 0.8405, 0.3583, 0.1497], ["Mo", 0.3395, 0.0238, 0.0786], ["Te", 0.0074, 0.6914, 0.007], ["Te", 0.0086, 0.6953, 0.1495], ["Mo", 0.1738, 0.1899, 0.0792], ["Te", 0.8403, 0.858, 0.0064], ["Te", 0.8407, 0.8602, 0.1488], ["Mo", 0.34, 0.5243, 0.0794], ["Te", 0.0097, 0.1933, 0.0068], ["Te", 0.007, 0.1908, 0.1492], ["Mo", 0.5076, 0.8571, 0.0784], ["Te", 0.1739, 0.523, 0.0073], ["Te", 0.173, 0.5245, 0.151], ["Mo", 0.5081, 0.3575, 0.0804], ["Te", 0.1745, 0.0254, 0.0068], ["Te", 0.1733, 0.0236, 0.1505], ["Mo", 0.6734, 0.6923, 0.0782], ["Te", 0.3415, 0.3565, 0.0093], ["Te", 0.3398, 0.3575, 0.151], ["Mo", 0.8417, 0.0259, 0.0774], ["Te", 0.5055, 0.6897, 0.0072], ["Te", 0.5075, 0.6917, 0.1503], ["Mo", 0.6713, 0.1895, 0.0796], ["Te", 0.3401, 0.857, 0.0072], ["Te", 0.3411, 0.8568, 0.149], ["Mo", 0.8414, 0.5273, 0.0793], ["Te", 0.5067, 0.1917, 0.008], ["Te", 0.5045, 0.1878, 0.1509], ["Mo", 0.0077, 0.8595, 0.0779], ["Te", 0.6731, 0.5237, 0.0079], ["Te", 0.6767, 0.5286, 0.1498], ["Mo", 0.0084, 0.3581, 0.0792], ["Te", 0.6732, 0.0253, 0.0077], ["Te", 0.6751, 0.0232, 0.1499], ["O", 0.2173, 0.7459, 0.77], ["Hf", 0.9138, 0.3055, 0.4899], ["O", 0.0922, 0.9536, 0.3058], ["O", 0.0365, 0.659, 0.5485], ["O", 0.4902, 0.7386, 0.4058], ["O", 0.4272, 0.8835, 0.4639], ["Al", 0.5393, 0.2618, 0.5491], ["O", 0.8455, 0.7873, 0.3862], ["O", 0.9289, 0.7749, 0.5708], ["Hf", 0.3398, 0.9531, 0.7737], ["Al", 0.2718, 0.7273, 0.8351], ["O", 0.0131, 0.4976, 0.7793], ["Al", 0.2343, 0.1119, 0.7424], ["O", 0.7303, 0.0189, 0.7306], ["Al", 0.2166, 0.4971, 0.5564], ["O", 0.3262, 0.2343, 0.3189], ["Hf", 0.1755, 0.3437, 0.682], ["O", 0.0219, 0.3088, 0.7296], ["Hf", 0.0272, 0.7409, 0.289], ["Hf", 0.7471, 0.201, 0.3678], ["O", 0.3479, 0.6419, 0.817], ["O", 0.0593, 0.4129, 0.5366], ["O", 0.3623, 0.8897, 0.8445], ["O", 0.3209, 0.8081, 0.3617], ["O", 0.6298, 0.5481, 0.6638], ["Hf", 0.3772, 0.2697, 0.6342], ["Hf", 0.5879, 0.246, 0.7465], ["Al", 0.2554, 0.089, 0.4511], ["O", 0.5883, 0.6647, 0.7348], ["O", 0.193, 0.7898, 0.2661], ["O", 0.3358, 0.6681, 0.2867], ["Hf", 0.7293, 0.0818, 0.8059], ["Al", 0.8749, 0.6582, 0.3987], ["Al", 0.6912, 0.449, 0.6457], ["O", 0.2322, 0.5445, 0.7147], ["O", 0.8154, 0.1634, 0.4354], ["O", 0.2668, 0.0329, 0.3886], ["Al", 0.254, 0.0695, 0.3223], ["O", 0.3738, 0.9524, 0.6959], ["O", 0.5651, 0.4922, 0.2737], ["O", 0.9561, 0.0175, 0.3995], ["O", 0.5164, 0.3168, 0.6883], ["O", 0.7667, 0.5494, 0.3411], ["O", 0.647, 0.3248, 0.6007], ["O", 0.6991, 0.0314, 0.6316], ["O", 0.6613, 0.3505, 0.2657], ["O", 0.3862, 0.0702, 0.4702], ["O", 0.1667, 0.211, 0.7511], ["Hf", 0.4426, 0.9902, 0.5273], ["Al", 0.9309, 0.8863, 0.4452], ["Al", 0.9927, 0.3149, 0.5981], ["O", 0.1567, 0.4328, 0.6198], ["O", 0.5979, 0.05, 0.8714], ["O", 0.9848, 0.329, 0.2528], ["Al", 0.6399, 0.3932, 0.4281], ["O", 0.8541, 0.2125, 0.556], ["O", 0.7655, 0.5448, 0.4434], ["Hf", 0.0908, 0.8549, 0.5307], ["O", 0.8792, 0.3284, 0.6406], ["O", 0.1149, 0.5246, 0.341], ["O", 0.6056, 0.1533, 0.5359], ["Hf", 0.0332, 0.4475, 0.8506], ["Hf", 0.444, 0.4178, 0.4904], ["O", 0.8579, 0.3728, 0.3359], ["O", 0.8544, 0.4239, 0.495], ["O", 0.5053, 0.4103, 0.4102], ["O", 0.3767, 0.1352, 0.7725], ["Hf", 0.5246, 0.4647, 0.7357], ["O", 0.9285, 0.2057, 0.3481], ["O", 0.7663, 0.8344, 0.4725], ["O", 0.2774, 0.1037, 0.6754], ["Al", 0.903, 0.1802, 0.2797], ["O", 0.0981, 0.9775, 0.4719], ["Hf", 0.2801, 0.6069, 0.3671], ["O", 0.5765, 0.0262, 0.368], ["O", 0.3237, 0.6576, 0.5553], ["O", 0.1496, 0.3773, 0.8306], ["Al", 0.0003, 0.4447, 0.2956], ["O", 0.6151, 0.1632, 0.6763], ["Hf", 0.7107, 0.1972, 0.6056], ["O", 0.1433, 0.9476, 0.756], ["O", 0.5864, 0.3876, 0.7852], ["O", 0.2022, 0.2326, 0.6258], ["Hf", 0.411, 0.6485, 0.7394], ["O", 0.3267, 0.4735, 0.358], ["O", 0.9966, 0.1995, 0.6405], ["O", 0.8136, 0.5462, 0.5988], ["O", 0.4793, 0.6963, 0.6473], ["Hf", 0.4134, 0.7104, 0.4779], ["O", 0.4834, 0.8272, 0.7386], ["O", 0.4514, 0.357, 0.5642], ["O", 0.2824, 0.2425, 0.4649], ["O", 0.064, 0.1673, 0.5352], ["O", 0.7099, 0.9141, 0.8218], ["Hf", 0.8899, 0.3799, 0.7191], ["Al", 0.6234, 0.9692, 0.3093], ["O", 0.5761, 0.3543, 0.4921], ["Hf", 0.919, 0.9336, 0.3188], ["O", 0.4959, 0.9024, 0.2693], ["O", 0.6, 0.6327, 0.3487], ["Al", 0.8539, 0.8154, 0.6206], ["Hf", 0.663, 0.7764, 0.3958], ["O", 0.9482, 0.7472, 0.4678], ["O", 0.7147, 0.902, 0.338], ["Hf", 0.4346, 0.4118, 0.3391], ["O", 0.76, 0.2593, 0.7708], ["Hf", 0.5547, 0.9793, 0.6909], ["Al", 0.0788, 0.0991, 0.5917], ["O", 0.6978, 0.7223, 0.5867], ["O", 0.4504, 0.9148, 0.6068], ["O", 0.0165, 0.5643, 0.6857], ["Al", 0.7035, 0.626, 0.3037], ["O", 0.9133, 0.1749, 0.8194], ["O", 0.3703, 0.021, 0.3072], ["O", 0.7466, 0.8323, 0.6721], ["Al", 0.9515, 0.1574, 0.4076], ["O", 0.0139, 0.7081, 0.3629], ["Al", 0.3163, 0.487, 0.8357], ["O", 0.2831, 0.4235, 0.5166], ["O", 0.8563, 0.7782, 0.7785], ["Al", 0.4502, 0.7706, 0.5943], ["O", 0.9382, 0.7805, 0.6735], ["O", 0.532, 0.615, 0.4909], ["Hf", 0.4032, 0.9733, 0.3963], ["Hf", 0.8533, 0.0386, 0.668], ["O", 0.9252, 0.9777, 0.6102], ["O", 0.2642, 0.8908, 0.5472], ["O", 0.6482, 0.2757, 0.3951], ["O", 0.4107, 0.1314, 0.5839], ["Hf", 0.991, 0.6696, 0.6315], ["O", 0.2541, 0.5997, 0.4461], ["Al", 0.9825, 0.869, 0.736], ["O", 0.9234, 0.0511, 0.2684], ["Hf", 0.8627, 0.5807, 0.5198], ["Hf", 0.7459, 0.841, 0.7602], ["O", 0.8685, 0.3612, 0.8836], ["Hf", 0.2887, 0.9703, 0.6289], ["O", 0.3961, 0.4803, 0.78], ["Al", 0.6169, 0.6843, 0.6528], ["O", 0.3659, 0.4767, 0.8976], ["Al", 0.3393, 0.8204, 0.2892], ["O", 0.1637, 0.7959, 0.6402], ["O", 0.9428, 0.5501, 0.2696], ["O", 0.3667, 0.4058, 0.6822], ["O", 0.7364, 0.1237, 0.2907], ["O", 0.7534, 0.4181, 0.7031], ["Al", 0.7953, 0.4502, 0.3018], ["Al", 0.0563, 0.2427, 0.786], ["Al", 0.1639, 0.2739, 0.4911], ["O", 0.9307, 0.9852, 0.7285], ["O", 0.8461, 0.7592, 0.2809], ["O", 0.1459, 0.9978, 0.5844], ["O", 0.1477, 0.6143, 0.8737], ["Al", 0.6565, 0.7551, 0.5253], ["O", 0.5421, 0.0573, 0.7697], ["O", 0.0582, 0.2823, 0.4468], ["O", 0.5567, 0.8186, 0.5388], ["Al", 0.1343, 0.6069, 0.7339], ["H", 0.6651, 0.2899, 0.2426], ["H", 0.5819, 0.4295, 0.2566], ["H", 0.4407, 0.0682, 0.2838], ["H", 0.4116, 0.6813, 0.2696], ["H", 0.5062, 0.986, 0.8633], ["H", 0.4543, 0.5153, 0.9046], ["H", 0.616, 0.0338, 0.9071], ["H", 0.8082, 0.3825, 0.8969]]}, "definitions": "The barrier for holes is the channel's valence edge less the insulator's, and that for electrons is the insulator's conduction edge less the channel's. By our own rule, the glass's valence edge passes over one filled level for every 20 anions, which in oxides usually puts it 0.2 to 0.7 eV under the highest, and with nitrogen can put it further. Its conduction edge passes over up to as many empty levels that are spread over fewer than ten atoms.", "run_times": ["r²SCAN and HSE06 on the channel in our DFT code, 2 runs (3 to 12 atoms): 17 to 235 s each on 16 vCPUs (AMD EPYC, Intel Xeon).", "melt, quench and vibrations of the glass with PET-MAD, 6 runs (110 atoms): 1,183 to 3,055 s each on 4 vCPUs (AMD EPYC, Intel Xeon).", "r²SCAN relaxation of the glass in our DFT code, 6 runs (110 atoms): 103 to 421 s each on 16 vCPUs (AMD EPYC, Intel Xeon).", "levels of the glass in our DFT code, once with HSE06 and twice with dielectric-dependent PBE0, 6 runs (110 atoms): 289 to 497 s each on 16 vCPUs (AMD EPYC).", "melt and quench of the film with PET-MAD, 16 runs (166 atoms): 999 to 2,696 s each on 4 vCPUs (AMD EPYC, Intel Xeon).", "relaxation of the sheet on the film with PET-MAD and D3, 16 runs (202 atoms): 389 to 1,817 s each on 4 vCPUs (AMD EPYC, Intel Xeon).", "r²SCAN+rVV10 relaxation of the stack in our DFT code, 16 runs (202 atoms): 135 to 577 s each on 16 vCPUs (AMD EPYC, Intel Xeon)."]}